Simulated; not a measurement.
{"formula": "CsNaSnBr6", "space_group": "P312", "property": "effective masses", "method": {"name": "r²SCAN+rVV10 without spin–orbit coupling or phonons, as the bare bands' conductivity masses, averaged over each edge's carriers at 300 K", "program": "The DFT code and BoltzTraP2 26.3.1", "known_error": "We have no test on bands as narrow as its holes', whose masses depend strongly on the functional, and whose real carriers often hop as small polarons, while in our tests the electrons' masses of 12 semiconductors were 8% off HSE06's."}, "notes": ["A carrier's mass is the harmonic mean over directions.", "The distance to the next band is the least at one k-point, among the states within 0.1 eV of the edge.", "A density-of-states mass gives the effective density of states at 300 K, and can lie under the conductivity mass where a band isn't parabolic.", "Spin–orbit coupling on its heavy atoms can change the masses markedly.", "The remaining notes are on the crystal's structure and ground state.", "The gap of a halide in r²SCAN+rVV10 is typically 25 to 35% too narrow, by our tests."], "values": {"electron_mass_mₑ": 1.4, "electron_masses_by_direction_mₑ": {"in the ab plane": 1.6, "along c": 1.1}, "electron_density_of_states_mass_mₑ": 1.2, "effective_density_of_conduction_states_at_300_K_per_cm3": 3.3e+19, "conduction_bottom_at": "Γ", "distance_to_the_next_conduction_band_eV": 3.35, "hole_mass_mₑ": 17, "hole_masses_by_direction_mₑ": {"in the ab plane": 15, "along c": 25}, "hole_density_of_states_mass_mₑ": 21, "effective_density_of_valence_states_at_300_K_per_cm3": 2.5e+21, "valence_top_at": "M", "distance_to_the_next_valence_band_eV": 0.0}, "structure": {"cell": {"a": 7.201, "c": 7.885}, "sites": [["Cs", "1a", 0, 0, 0], ["Na", "1d", "1/3", "2/3", 0.5], ["Sn", "1f", "2/3", "1/3", 0.5], ["Br", "6l", 0.378, 0.03, 0.694]], "relaxed_in": "r²SCAN+rVV10", "starting_structure": "a calculated one from the Alexandria database"}, "ground_state": {"method": "r²SCAN+rVV10", "program": "dft", "energy_above_hull_meV_per_atom": 78, "magnetic_order": "none"}, "run_times": {"this_property": ["r²SCAN+rVV10 single point with band energies, 2 runs (9 atoms, 48 k-points): 17 s (bands at 33 k-points) and 20 s (bands at 38 k-points) on 4 vCPUs (Intel Xeon).", "r²SCAN+rVV10 single point with band energies, 3 runs (9 atoms, 48 k-points): from 12 s (bands at 188 k-points) to 30 s (bands at 320 k-points) on 16 vCPUs (Intel Xeon), summing to 66 s.", "BoltzTraP2, band interpolation and Boltzmann transport (9 atoms, 7 bands, 219 irreducible k-points): 5 s on 4 vCPUs (Intel Xeon).", "Together these used 20 vCPU-minutes."]}}